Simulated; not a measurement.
{"formula": "Rb3AuCl6", "space_group": "P2_1/c", "property": "Bader charges", "method": {"name": "r²SCAN+rVV10, with Bader's analysis of the density", "program": "our DFT code", "known_error": "In our tests on over 100 crystals, our DFT code's and VASP's mean charges of an element differed by 0.01 e in the median, and by about 0.3 e at most, in perchlorates, where our DFT code's match a calculation with all the electrons."}, "notes": ["Sites are numbered by element in the order of the structure's list, and are given only where an element's atoms differ by 0.05 e or more.", "A Bader charge is not an oxidation state: in a salt it's usually smaller, and in an alloy it also counts how the atoms share the space.", "Our own script averages the atoms' charges, and gives any maximum of the density on a bond between two like atoms of a non-metal or metalloid to those atoms.", "The values leave out spin–orbit coupling.", "The remaining notes are on the crystal's structure and ground state.", "In our tests on compounds of Rh, Ir, Pd, Pt or Au with oxygen or a halogen, the gap in r²SCAN+rVV10 was typically 30 to 50% narrower than HSE06's, which may itself be too wide."], "caution": "The crystal's structure or ground state is in some doubt; see the notes after the results.", "values": {"mean_charges_e": {"Rb": 0.87, "Au": 0.85, "Cl": -0.57}, "charges_of_unlike_sites_e": {"Cl1": -0.46, "Cl2": -0.81, "Cl3": -0.46}, "mean_basin_volumes_Å3": {"Rb": 27.8, "Au": 19.3, "Cl": 32.8}}, "structure": {"cell": {"a": 4.186, "b": 9.055, "c": 15.835, "beta": 91.07}, "sites": [["Rb", "2a", 0, 0, 0], ["Rb", "4e", -0.004, 0.2327, 0.7274], ["Au", "2d", 0.5, 0, 0.5], ["Cl", "4e", 0.1435, 0.0833, 0.3979], ["Cl", "4e", 0.4997, 0.5193, 0.671], ["Cl", "4e", 0.5052, 0.7293, 0.9364]], "relaxed_in": "r²SCAN+rVV10", "starting_structure": "a calculated one from the Alexandria database"}, "ground_state": {"method": "r²SCAN+rVV10", "program": "our DFT code", "energy_above_hull_meV_per_atom": 19, "magnetic_order": "none"}, "notes_on_the_results": {"notes": ["The remaining notes are on the crystal's structure and ground state.", "The crystal's relaxation moved far from the starting structure."]}, "run_times": {"this_property": ["Our DFT code, r²SCAN+rVV10 single point with Bader charges (20 atoms, 64 k-points): 29 s on 16 vCPUs (Intel Xeon)."]}}